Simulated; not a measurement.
{"material": "GaSe-type GaInS₂ (S–In–Ga–S from the bottom) on GaSe, parallel", "series": ["One layer on GaSe, parallel, on a common lattice: the upper layer changes", "GaSe-type GaInS₂ (S–In–Ga–S from the bottom) on one layer, parallel, on a common lattice: the lower layer changes"], "method": "Plane-wave PAW DFT in VASP, with static nuclei and a dipole correction, for a free-standing stack. It's relaxed in r²SCAN+rVV10 at 480 eV and 12×12 k-points, and again in each of rev-vdW-DF2, optB86b-vdW and LDA, on that method's own lattice. The layers are strained to one lattice, at which their tensions cancel, so there is no moiré. HSE06-D3(BJ) gives single points on the r²SCAN+rVV10 structures, at 350 eV and 9×9 k-points. Levels are generalised Kohn–Sham ones, on the mesh and the lines of symmetry, or for HSE06 on its mesh and at the main method's edges and valleys. Spin–orbit coupling is left out unless it's named, and starts with spin were tried in r²SCAN+rVV10. Each layer's type of structure is assumed, and it may never have been made in that form. The whole upper layer is shifted along the cell's long diagonal, and at each shift only its mean place in the plane is held. Each stacking keeps its symmetry, which in the hollows is threefold. Barriers and stresses are read from a Fourier series through those energies and slopes. Real bilayers switch by moving their walls, so the barrier gives no coercive field. The FFT grids are set by hand, so that compared runs share them, and VASP warns wherever one is under its accurate size.", "definitions": "In the eclipsed stacking the facing anions lie over each other, and the hollow ones are a third and two thirds of the cell's long diagonal from it. A stacking's letters are its planes' sites from the bottom, with capitals for the anions and a space between layers. Two layers are parallel if the sites run the same way from the first plane of each to its second. The binding energy is against the layers alone on the same lattice, per area of one interface, and a spacing is between the facing planes of atoms. The potential's step is the electrostatic potential in the vacuum above less that below, and so is positive where the dipole points up. An electron's vacuum level is that much higher below than above. The polarisation is the dipole per area, which is ε₀ times the step. The moved electrons are those that cross the middle of a gap as the layers are put together.", "known_errors": ["Against measurements, r²SCAN+rVV10's mean absolute error, as a share of their mean, is 16% for the steps of BN's and four dichalcogenides' parallel stacks of 2 to 6 layers (chiefly Wang et al., arXiv:2108.07659, and Cao et al., arXiv:2407.20303; 14 values, mostly too low; 18% in changes between like cases, with 13 of 16 the right way; mark met); 2.8% for a BN bilayer's steps up to 1.7 GPa (arXiv:2609.30491; 5 values, mostly too high; 13% in changes between like cases, with 10 of 10 the right way; mark met); 6% for the splittings at K between the layers of WSe₂ (2 values; 36% in changes between like cases, with 1 of 1 the right way; mark met); 7% for bilayers' shear modes (10 values, mostly too low; 29% in changes between like cases, with 4 of 4 the right way; mark met); 6% for their breathing modes (7 values, mostly too low; 48% in changes between like cases, with 5 of 5 the right way; mark met); 51% for a shear wall's width in WS₂ (Weston et al., arXiv:1911.12664, who don't define it; 1 value, too high; mark missed); 0.3% for hexagonal layers' lattice constants, against their bulk crystals' (11 values, mostly too high; 2.2% in changes between like cases, with 53 of 53 the right way; mark met); 1.6% for the distances between layers' middles, against their bulk crystals' (13 values, mostly too high; 3.4% in changes between like cases, with 67 of 67 the right way; mark met). The marks are our own, and were set beforehand.", "Barriers and binding energies weren't checked against measurements. In an early sample of these bilayers, the bridge's energy differs from the RPA's by 6% (40 cases, and 30% at worst) in r²SCAN+rVV10, and by 77% (40 cases, mostly above, and 124% at worst) in HSE06-D3(BJ). Neither the RPA nor HSE06-D3(BJ) has its own spacings, on which that energy depends steeply.", "The LDA has no long-range dispersion. Its binding energies in an early sample of bilayers differ from r²SCAN+rVV10's by 34% (144 cases, mostly below, and 50% at worst).", "In an early sample, Quantum ESPRESSO differs from VASP by 7% (47 cases, mostly below, and at worst −9.9 against +1.9 mV) in the step, and 11% (56 cases, mostly below, and 18% at worst) in the bridge's energy. Each such percentage is the sum of the differences' sizes over the sum of the values'. A later case can differ by more than the sample's worst.", "A Janus layer's own step differs between the codes through Quantum ESPRESSO's potentials, which were made for PBE. In one MoSSe layer its step is 11% under VASP's with PseudoDojo's and 5% over with SG15's, while harder potentials move VASP's by under 2%.", "Band edges and gaps weren't checked against measurements. These methods' gaps, HSE06's included, are usually under a free layer's quasiparticle gap."], "layers_from_the_bottom": [{"layer": "GaSe", "structure": "of GaSe's type", "r²SCAN+rVV10": {"own_lattice_constant_A": 3.751, "strain_percent": -0.54, "size_of_its_own_step_V": 0.0}}, {"layer": "GaSe-type GaInS₂ (S–In–Ga–S from the bottom)", "structure": "of GaSe's type", "r²SCAN+rVV10": {"own_lattice_constant_A": 3.709, "strain_percent": 0.57, "size_of_its_own_step_V": 0.378}}], "symmetry": "The two hollow stackings aren't related by symmetry, so they can differ in energy, and their dipoles needn't be opposite.", "lattice_constant_A": {"r²SCAN+rVV10": 3.731, "rev-vdW-DF2": 3.759, "optB86b-vdW": 3.749, "LDA": 3.684}, "binding_energy_in_the_lower_hollow_meV_per_A2": {"r²SCAN+rVV10": 15.15, "LDA": 9.19}, "stackings": {"first hollow": {"sites": "AbbA BccB", "spacing_A": {"r²SCAN+rVV10": 3.197, "rev-vdW-DF2": 3.098, "optB86b-vdW": 3.101, "LDA": 2.981}, "potential's_step_mV": {"r²SCAN+rVV10": 326.6, "rev-vdW-DF2": 213.0, "optB86b-vdW": 235.0, "LDA": 260.5, "HSE06-D3(BJ)": 363.8}, "upward_force_left_on_the_upper_layer_eV_per_A_per_cell": {"HSE06-D3(BJ)": -0.08}, "electrons_moved_up_1e12_per_cm2": {"r²SCAN+rVV10": [1.6]}, "shear_mode_of_rigid_layers_per_cm": {"r²SCAN+rVV10": 13.5, "rev-vdW-DF2": 14.0, "optB86b-vdW": 14.1, "LDA": 14.8}, "breathing_mode_of_rigid_layers_per_cm": {"r²SCAN+rVV10": 25.9, "rev-vdW-DF2": 26.6, "optB86b-vdW": 26.7, "LDA": 26.8}, "gap_eV": {"r²SCAN+rVV10": 1.557, "rev-vdW-DF2": 1.054, "rev-vdW-DF2 with spin–orbit coupling": 1.029, "optB86b-vdW": 1.114, "LDA": 1.206, "HSE06": 1.969}, "valence_and_conduction_edges_against_the_vacuum_above_eV": {"r²SCAN+rVV10": [-5.634, -4.077], "rev-vdW-DF2": [-5.67, -4.615], "rev-vdW-DF2 with spin–orbit coupling": [-5.643, -4.614], "optB86b-vdW": [-5.622, -4.508], "LDA": [-5.575, -4.369], "HSE06": [-5.86, -3.892]}, "their_places": {"r²SCAN+rVV10": ["0.17 of the way from Γ to K, with 83% and 17% on the layers from the bottom", "Γ, with 6% and 94% on the layers from the bottom"], "rev-vdW-DF2 with spin–orbit coupling": ["0.18 of the way from Γ to K, with 80% and 20% on the layers from the bottom", "Γ, with 13% and 87% on the layers from the bottom"], "HSE06": ["0.17 of the way from Γ to K, with 85% and 15% on the layers from the bottom", "Γ, with 5% and 95% on the layers from the bottom"]}}, "second hollow": {"sites": "AbbA CaaC", "energy_over_the_first_hollow_meV_per_cell": {"r²SCAN+rVV10": -1.86, "rev-vdW-DF2": -1.72, "optB86b-vdW": -1.74, "LDA": -2.42, "HSE06-D3(BJ)": -2.67}, "spacing_A": {"r²SCAN+rVV10": 3.187, "rev-vdW-DF2": 3.093, "optB86b-vdW": 3.095, "LDA": 2.969}, "potential's_step_mV": {"r²SCAN+rVV10": 336.9, "rev-vdW-DF2": 236.4, "optB86b-vdW": 257.3, "LDA": 293.4, "HSE06-D3(BJ)": 372.1}, "upward_force_left_on_the_upper_layer_eV_per_A_per_cell": {"HSE06-D3(BJ)": -0.081}, "electrons_moved_up_1e12_per_cm2": {"r²SCAN+rVV10": [0.92]}, "shear_mode_of_rigid_layers_per_cm": {"r²SCAN+rVV10": 14.0, "rev-vdW-DF2": 14.3, "optB86b-vdW": 14.4, "LDA": 15.4}, "breathing_mode_of_rigid_layers_per_cm": {"r²SCAN+rVV10": 26.1, "rev-vdW-DF2": 26.7, "optB86b-vdW": 26.9, "LDA": 27.4}, "gap_eV": {"r²SCAN+rVV10": 1.552, "rev-vdW-DF2": 1.046, "rev-vdW-DF2 with spin–orbit coupling": 1.023, "optB86b-vdW": 1.105, "LDA": 1.19, "HSE06": 1.966}, "valence_and_conduction_edges_against_the_vacuum_above_eV": {"r²SCAN+rVV10": [-5.623, -4.071], "rev-vdW-DF2": [-5.649, -4.604], "rev-vdW-DF2 with spin–orbit coupling": [-5.625, -4.602], "optB86b-vdW": [-5.602, -4.497], "LDA": [-5.545, -4.356], "HSE06": [-5.852, -3.886]}, "their_places": {"r²SCAN+rVV10": ["0.17 of the way from Γ to K, with 83% and 17% on the layers from the bottom", "Γ, with 6% and 94% on the layers from the bottom"], "rev-vdW-DF2 with spin–orbit coupling": ["0.18 of the way from Γ to K, with 80% and 20% on the layers from the bottom", "Γ, with 13% and 87% on the layers from the bottom"], "HSE06": ["0.17 of the way from Γ to K, with 84% and 16% on the layers from the bottom", "Γ, with 5% and 95% on the layers from the bottom"]}}, "bridge": {"sites": "midway between the hollows", "energy_over_the_first_hollow_meV_per_cell": {"r²SCAN+rVV10": 13.17, "LDA": 13.55, "HSE06-D3(BJ)": 19.48}, "spacing_A": {"r²SCAN+rVV10": 3.303, "LDA": 3.113}, "potential's_step_mV": {"r²SCAN+rVV10": 331.4, "LDA": 279.9, "HSE06-D3(BJ)": 368.6}, "upward_force_left_on_the_upper_layer_eV_per_A_per_cell": {"HSE06-D3(BJ)": -0.078}}, "eclipsed": {"sites": "AbbA AbbA", "energy_over_the_first_hollow_meV_per_cell": {"r²SCAN+rVV10": 66.72, "optB86b-vdW": 70.68, "LDA": 57.38, "HSE06-D3(BJ)": 103.55}, "spacing_A": {"r²SCAN+rVV10": 3.842, "rev-vdW-DF2": 3.747, "optB86b-vdW": 3.738, "LDA": 3.703}, "potential's_step_mV": {"r²SCAN+rVV10": 343.3, "rev-vdW-DF2": 239.1, "optB86b-vdW": 260.6, "LDA": 298.4, "HSE06-D3(BJ)": 378.3}, "upward_force_left_on_the_upper_layer_eV_per_A_per_cell": {"HSE06-D3(BJ)": -0.074}}}, "sliding_between_the_hollows": {"change_in_the_step_from_the_first_to_the_second_mV": {"r²SCAN+rVV10": 10.3, "rev-vdW-DF2": 23.4, "optB86b-vdW": 22.3, "LDA": 32.9, "HSE06-D3(BJ)": 8.3}, "half_the_change_in_polarisation_pC_per_m": {"r²SCAN+rVV10": 0.046, "rev-vdW-DF2": 0.104, "optB86b-vdW": 0.099, "LDA": 0.146, "HSE06-D3(BJ)": 0.037}, "methods_agree_on_that_change's_sign": "yes", "methods_agree_on_the_lower_hollow": "yes", "barrier_from_the_lower_hollow_meV_per_cell": {"r²SCAN+rVV10": 15.04, "LDA": 15.99}, "barrier_from_the_lower_hollow_meV_per_A2": {"r²SCAN+rVV10": 1.248, "LDA": 1.36}, "barrier_from_the_higher_hollow_meV_per_cell": {"r²SCAN+rVV10": 13.18, "LDA": 13.57}, "largest_shear_stress_out_of_the_lower_hollow_MPa": {"r²SCAN+rVV10": 291.0, "optB86b-vdW": 295.0, "LDA": 317.0}}, "r²SCAN+rVV10_along_the_long_diagonal": {"shift_from_the_eclipsed_stacking_A": [0.0, 1.077, 2.154, 2.692, 3.231, 3.769, 4.308, 5.385], "energy_meV_per_cell": [66.72, 41.65, 0.0, 7.68, 13.17, 6.44, -1.86, 41.22], "spacing_A": [3.842, 3.562, 3.197, 3.26, 3.303, 3.251, 3.187, 3.559], "potential's_step_mV": [343.3, 335.6, 326.6, 329.8, 331.4, 335.0, 336.9, 336.4]}, "r²SCAN+rVV10_structure_in_the_second_hollow": {"cell_A": [[3.2308, -1.8653, 0.0], [3.2308, 1.8653, 0.0], [0.0, 0.0, 27.0]], "fractional_positions": {"Se": "0.0000 0.0000 0.2621; 0.0000 0.0000 0.4389", "Ga": "0.3333 0.3333 0.3055; 0.3333 0.3333 0.3956; 0.0000 0.0000 0.7004", "S": "0.6667 0.6667 0.5570; 0.6667 0.6667 0.7379", "In": "0.0000 0.0000 0.6033"}}, "run_times": ["r²SCAN+rVV10 relaxation in VASP, 8 runs (4 atoms): 168 to 598 s each on 8 vCPUs (AMD EPYC, Intel Xeon).", "r²SCAN+rVV10 relaxation in VASP, 7 runs (4 to 8 atoms): 334 to 949 s each on 16 vCPUs (AMD EPYC, Intel Xeon).", "r²SCAN+rVV10 relaxation in VASP, 6 runs (8 atoms): 698 to 1,345 s each on 32 vCPUs (AMD EPYC, Intel Xeon).", "r²SCAN+rVV10 single point and bands in VASP, 2 runs (8 atoms): 350 to 412 s each on 32 vCPUs (AMD EPYC).", "r²SCAN+rVV10 single points in VASP, 2 runs (8 atoms): 911 to 1,255 s each on 16 vCPUs (AMD EPYC).", "rev-vdW-DF2 relaxation in VASP, 13 runs (4 to 8 atoms): 81 to 629 s each on 8 vCPUs (AMD EPYC, Intel Xeon).", "rev-vdW-DF2 relaxation in VASP, 5 runs (8 atoms): 353 to 564 s each on 16 vCPUs (AMD EPYC, Intel Xeon).", "rev-vdW-DF2 single point and bands in VASP, 2 runs (8 atoms): 367 to 374 s each on 16 vCPUs (AMD EPYC).", "rev-vdW-DF2 single point and bands with spin–orbit coupling in VASP, 2 runs (8 atoms): 993 to 1,149 s each on 32 vCPUs (AMD EPYC, Intel Xeon).", "rev-vdW-DF2 single points in VASP, 2 runs (8 atoms): 750 to 1,368 s each on 8 vCPUs (AMD EPYC).", "optB86b-vdW relaxation in VASP, 13 runs (4 to 8 atoms): 68 to 601 s each on 8 vCPUs (AMD EPYC, Intel Xeon).", "optB86b-vdW relaxation in VASP, 5 runs (8 atoms): 294 to 688 s each on 16 vCPUs (AMD EPYC, Intel Xeon).", "optB86b-vdW single point and bands in VASP, 2 runs (8 atoms): 195 to 249 s each on 16 vCPUs (AMD EPYC).", "optB86b-vdW single points in VASP, 2 runs (8 atoms): 724 to 939 s each on 8 vCPUs (AMD EPYC).", "LDA relaxation in VASP, 13 runs (4 to 8 atoms): 46 to 299 s each on 8 vCPUs (AMD EPYC, Intel Xeon).", "LDA relaxation in VASP, 5 runs (8 atoms): 283 to 544 s each on 16 vCPUs (AMD EPYC, Intel Xeon).", "LDA single point and bands in VASP, 2 runs (8 atoms): 163 to 304 s each on 16 vCPUs (AMD EPYC).", "LDA single points in VASP, 2 runs (8 atoms): 587 to 588 s each on 8 vCPUs (AMD EPYC).", "HSE06-D3(BJ) single point in VASP, 4 runs (8 atoms): 2,323 to 4,632 s each on 32 vCPUs (AMD EPYC).", "r²SCAN+rVV10 single points with spin in VASP, 2 runs (8 atoms): 745 to 953 s each on 16 vCPUs (AMD EPYC).", "r²SCAN+rVV10 single points of the layers, together and alone, in VASP, 2 runs (8 atoms): 411 to 558 s each on 16 vCPUs (Intel Xeon)."]}